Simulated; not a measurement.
{"formula": "FeP2O6", "space_group": "C2/c", "property": "surface energy and band edges", "of": {"face": "(1 1 -1)", "terminations": ["O (out of P2O2), with P at 1.46 Å, 2 O (out of FeO2) at 1.88 Å, O at 2.32 Å and 2 O at 2.89 Å beneath it as cut", "O, with Fe (out of FeO2) at 0.55 Å, O at 0.89 Å, PO2 at 1.18 Å, O at 2.04 Å, O at 2.19 Å, P2O (out of P2O2) at 2.41 Å and O at 2.64 Å beneath it as cut"]}, "method": {"name": "r²SCAN+U (U = 2.5 eV on Fe) on a slab", "program": "dft"}, "notes": ["The cut isn't flat, but goes round some atoms.", "The cut breaks 11.3 Fe–O (2.03 to 2.20 Å) bonds per nm², for the two new faces together.", "The slab's two sides differ, so its energy and stress are their means, and any pair of numbers is in the order of the terminations.", "In the slab, the orbitals that have a U started from the crystal's own filling. The free atoms were slightly shaken. The outer ions' other fillings weren't searched, and one may lie lower.", "The slab is bare and stoichiometric. A learned potential (PET-OMat) chose its cut and starting positions, from which r²SCAN+U relaxed it, with its middle held.", "The remaining notes are on the crystal's structure and ground state.", "In our tests on oxides, the gap in r²SCAN with a U missed measured ones by 0.5 eV on average, and was about as often too wide as too narrow.", "r²SCAN+U can choose the wrong magnetic order, or give one to a crystal that really has none."], "caution": "Some of these results are doubtful; see the notes after them.", "values": {"mean_surface_energy_J_per_m2": null, "ionisation_energy_eV": null, "electron_affinity_eV": null}, "structure": {"cell": {"a": 11.972, "b": 8.397, "c": 9.97, "beta": 118.84}, "sites": [["Fe", "4c", 0.25, 0.25, 0], ["Fe", "4e", 0, 0.5501, 0.25], ["P", "8f", 0.0108, 0.2352, 0.4779], ["P", "8f", 0.1942, 0.0056, 0.6974], ["O", "8f", 0.0371, 0.3744, 0.4083], ["O", "8f", 0.0452, 0.2591, 0.9166], ["O", "8f", 0.0777, 0.113, 0.1548], ["O", "8f", 0.1401, 0.1362, 0.5644], ["O", "8f", 0.2029, 0.4197, 0.8187], ["O", "8f", 0.2273, 0.077, 0.8471]], "relaxed_in": "r²SCAN+U (U = 2.5 eV on Fe)", "starting_structure": "a measured one from the Crystallography Open Database", "slab": {"atoms": 144, "thickness_A": 12.4, "surface_cell": {"a": 11.29, "b": 13.03, "gamma": 73.5}}}, "ground_state": {"method": "r²SCAN+U", "program": "dft", "energy_above_hull_meV_per_atom": 0, "magnetic_order": "antiferromagnetic"}, "notes_on_the_results": {"notes": ["Those differ slightly, which adds to the error of any difference between the runs, and can by itself fail a check.", "The slab, or the cell that it's set against, may not have kept the crystal's state of spins and orbitals. So its figures are unreliable, and none is given as a value."], "on_the_method": {"known_error": "None applies, since it gives no value."}}, "run_times": {"this_property": ["The learned potential PET-OMat, first guess at the structure, which DFT may not use (72 atoms): 15 s on 4 vCPUs (AMD EPYC).", "The learned potential PET-OMat, screening and relaxations of candidate slabs, 6 runs: from 12 s (at most 96 atoms) to 23 min (at most 200 atoms, 7 faces) on 16 vCPUs (AMD EPYC), summing to 51 min.", "r²SCAN+U single point, 11 runs (spin-polarised): from 27 s (72 atoms, 18 k-points) to 37 min (216 atoms, 6 k-points, cell with vacuum) on 16 vCPUs (AMD EPYC), summing to 1.9 h.", "r²SCAN+U relaxation in a fixed cell, 5 runs (spin-polarised): from 3.8 min (72 atoms, 18 k-points, 7 steps) to 32 min (144 atoms, 4 k-points, cell with vacuum, 17 steps) on 16 vCPUs (AMD EPYC), summing to 56 min.", "r²SCAN+U relaxation in a fixed cell (144 atoms, 12 k-points, spin-polarised, cell with vacuum, 7 steps): 29 min on 32 vCPUs (AMD EPYC).", "r²SCAN+U relaxation in a fixed cell, with its SCF unconverged, 2 runs (144 atoms, 4 k-points, spin-polarised, cell with vacuum): 22 to 24 min each on 32 vCPUs (AMD EPYC).", "r²SCAN+U relaxation in a fixed cell, 2 runs (144 atoms, 4 k-points, spin-polarised, cell with vacuum): 5.4 h (9 steps) and 6.8 h (33 steps) on 32 vCPUs.", "r²SCAN+U single point with band energies, 2 runs (72 atoms, bands at 1 k-point, spin-polarised): 24 s (8 k-points) and 26 s (12 k-points) on 16 vCPUs (AMD EPYC).", "HSE06 single point with band energies (72 atoms, 8 k-points, bands at 1 k-point, spin-polarised): 2.7 min on 32 vCPUs (AMD EPYC).", "Together these used 491 vCPU-hours.", "These runs were for 4 cuts of its faces together."]}}